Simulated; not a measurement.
{"formula": "GdBiOSe2", "space_group": "P4/nmm", "property": "magnetic ordering temperature, exchange couplings and magnons", "method": {"name": "r²SCAN+rVV10 fit to collinear orders' energies, with a classical Monte Carlo", "program": "The DFT code and UppASD 6.0.2", "known_error": "Our tests had too few crystals with such spins to give its error."}, "notes": ["The couplings are from the energies of collinear orders, with the relaxed crystal held. 11 runs were made, in cells of up to 20 atoms. The k-meshes have 36 to 72 points.", "The Curie–Weiss temperature is much rougher than an ordering temperature, and can have the wrong sign where couplings compete.", "A coupling's neighbours are the number of such pairs that an atom of its first site has, on average.", "With the same couplings, quantum spins S would have mean-field and Curie–Weiss temperatures (S + 1)/S times as large as these classical ones.", "The model leaves out the spins' dipolar energy, which matters where they order at a few kelvin.", "The values leave out spin–orbit coupling.", "The remaining notes are on the crystal's structure and ground state.", "The ground state's two gaps alone don't show whether spin–orbit coupling has inverted the bands.", "Without spin–orbit coupling, the gap in r²SCAN+rVV10 of a compound of Pb, Bi or Po can be far wider than the real one, as it is in PbTe and Bi₂Te₃.", "With spin–orbit coupling a gap in r²SCAN+rVV10 is usually too narrow, unless the bands are inverted, so it needn't be nearer the real one than the gap without.", "r²SCAN+rVV10 can choose the wrong magnetic order, or give one to a crystal that really has none."], "caution": "Some of these results are doubtful; see the notes after them.", "structure": {"origin_choice": 2, "cell": {"a": 4.017, "c": 14.632}, "sites": [["Gd", "2c", 0.25, 0.25, 0.0762], ["Bi", "2c", 0.25, 0.25, 0.6388], ["O", "2a", 0.75, 0.25, 0], ["Se", "2c", 0.25, 0.25, 0.4003], ["Se", "2c", 0.25, 0.25, 0.8192]], "relaxed_in": "r²SCAN+rVV10", "starting_structure": "a calculated one from the Open Quantum Materials Database"}, "values": {"neel_temperature_K": 1.6, "mean_field_temperature_K": 11, "curie_weiss_temperature_K": -24, "model_keeps_the_order": true, "magnon_bandwidth_meV": 0.73, "fastest_magnon_speed_km_per_s": 0.13, "mean_spins_with_what_they_induce_μB": {"Gd": 7.0}, "chief_couplings": [{"pair": "Gd–Gd", "distance_Å": 3.61, "neighbours": 4, "spins": "opposed", "J_meV": -1.15}, {"pair": "Gd–Gd", "distance_Å": 4.02, "neighbours": 4, "spins": "parallel", "J_meV": -0.32}, {"pair": "Gd–Gd", "distance_Å": 5.68, "neighbours": 4, "spins": "parallel", "J_meV": -0.09}]}, "ground_state": {"method": "r²SCAN+rVV10", "program": "dft", "energy_above_hull_meV_per_atom": 40, "magnetic_order": "antiferromagnetic"}, "notes_on_the_results": {"notes": ["They are fitted to E = −Σ J e·e over pairs of unit vectors, so a positive J favours parallel spins. There are 4 couplings, out to 12.7 Å, which take in those of longer bonds. Of the couplings, 1 is too small to tell from none, and taken as none. The fit has no separate term for one bond within that reach, at 6.73 Å, so its coupling is either missing or taken in by others. The fit misses the energies by 0.00 meV per spin, where those energies span 4.6 meV per spin.", "All of one atom's couplings add up to: Gd +2.93 meV. In such a sum each counts as positive where it favours this order. In the model, parallel spins lie 4.6 meV per spin above this order, with the structure held.", "In the model this order is stable against every small turn, so no spiral, canting or other order lies lower.", "In one direction its order has next to no stiffness, since its layers or chains are hardly coupled or since couplings cancel, and a lone layer or chain of such spins never quite orders. So the Monte Carlo's figure is only an estimate: the temperature at which the order spreads across the finite sample that was simulated, or across one of its layers. Whether and where the real crystal orders would depend on its anisotropy and on quantum fluctuations, which are left out. Couplings that oppose this order cancel 36% of those that favour it. The Monte Carlo's figure is sensitive to errors in that share.", "The magnons are from linear spin-wave theory without anisotropy. The long waves' speed in the slowest direction couldn't be settled."]}, "run_times": {"this_property": ["r²SCAN+rVV10 single point, 4 runs (spin-polarised): from 24 s (10 atoms, 72 k-points) to 81 s (20 atoms, 36 k-points) on 4 vCPUs (Intel Xeon), summing to 3.2 min.", "r²SCAN+rVV10 single point, 7 runs (20 atoms, spin-polarised): from 6 s (49 k-points) to 44 s (36 k-points) on 16 vCPUs, summing to 2.4 min.", "UppASD, classical Heisenberg Monte Carlo temperature scan with the model's ground state and spin waves, 2 runs (2 spins and 12 couplings per cell, supercells of some thousands of spins): 66 s to 5.4 min each on 16 vCPUs (AMD EPYC).", "Together these used 2.6 vCPU-hours."]}}